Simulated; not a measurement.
{"formula": "Rb3HoTm2S6", "space_group": "C2/m", "property": "refractive index and optical absorption", "method": {"name": "r²SCAN+rVV10 by independent particles, moved to HSE06's gap, without excitons, local fields, phonons or spin–orbit coupling", "program": "our DFT code", "known_error": "We have no test with 4f electrons held in the core, and in our tests on 54 other crystals with direct gaps over 1.2 eV, it missed the refractive index measured below the gap by 3% on average."}, "notes": ["The 4f electrons of Ho and Tm are held in the core, so every transition from or to them is missing, and the real crystal can absorb light below these onsets.", "The onsets share the error of HSE06's gap. In our tests on six semiconductors with 4f electrons in the core, HSE06's gap was narrower than the measured one, mostly an edge of absorption, by 0.35 eV on average and by up to 0.6.", "Coordinates of k are in the reciprocal axes of the conventional cell.", "The remaining notes are on the crystal's structure and ground state.", "Ho and Tm are calculated as trivalent, with their 4f electrons held in the core, so those moments and levels are left out. Their PAW files are pslibrary's, regenerated with an added f projector that was set by agreement with VASP.", "Tm's empty 4f level may really lie below the conduction band, and narrow the gap.", "The gap in r²SCAN+rVV10 is usually too narrow, unless a real 4f level lies inside it."], "structure": {"cell": {"a": 6.912, "b": 11.971, "c": 7.943, "beta": 106.87}, "sites": [["Rb", "2a", 0, 0, 0], ["Rb", "4g", 0, 0.3338, 0], ["Ho", "2d", 0, 0.5, 0.5], ["Tm", "4h", 0, 0.1667, 0.5], ["S", "4i", 0.2283, 0, 0.6916], ["S", "8j", 0.2318, 0.3322, 0.6918]], "relaxed_in": "r²SCAN+rVV10", "starting_structure": "a calculated one from the Alexandria database"}, "values": {"refractive_index_at_long_wavelengths": 2.15, "electronic_permittivity": 4.61, "refractive_index_at_589_nm": 2.24, "refractive_index_at_589_nm_by_polarisation": {"perpendicular to the ab plane": 2.17, "along b": 2.27, "along a": 2.27}, "birefringence_at_long_wavelengths": 0.079, "birefringence_at_589_nm": 0.099, "abbe_number": 17, "onset_of_direct_absorption_at_1_per_μm_eV": 3.98, "onset_above_band_gap_eV": 0.75, "onset_of_direct_absorption_at_10_per_μm_eV": 4.03, "direct_absorption_at_589_nm_per_μm": 0, "efficiency_of_an_ideal_solar_cell_0.5_μm_thick_by_direct_absorption_percent": 0.0}, "ground_state": {"method": "r²SCAN+rVV10", "program": "our DFT code", "energy_above_hull_meV_per_atom": 0, "magnetic_order_without_4f_moments": "none"}, "notes_on_the_results": {"notes": ["Every transition is moved up by 0.63 eV, which makes the least direct gap 3.68 eV, as in HSE06. The band gap in HSE06 is 3.23 eV, and without phonons nothing is absorbed between the two.", "The transition across r²SCAN+rVV10's least direct gap, at a point near k = (0.5, 0.39, −0.5), is forbidden or nearly so: its Kane energy 2|p|²/m is under 0.01 eV. The first transition at that point whose mean Kane energy is 1 eV or more lies 0.36 eV higher.", "The polarisations' onsets lie close together: their spread, from where one reaches 1 per μm to where all do, is 0.01 eV.", "Up to 11 eV, the mean ε₂, smoothed by 0.1 eV, has peaks of 6.9 at 4.8 eV, 7.1 at 7.2 eV and 7.2 at 8.1 eV."]}, "run_times": {"this_property": ["Our DFT code, HSE06 single point with band energies (12 atoms, 30 k-points, bands at 5 k-points): 3.6 min on 16 vCPUs (Intel Xeon).", "Our DFT code, r²SCAN+rVV10 single point with independent-particle optics (12 atoms, 63 k-points, 120 bands, k·p interpolation between the k-points): 2.2 min on 4 vCPUs (Intel Xeon).", "Our DFT code, r²SCAN+rVV10 single point with independent-particle optics (12 atoms, 63 k-points, 1 k-point for the optics, 40 empty bands): 56 s on 4 vCPUs (Intel Xeon).", "Together these used 70 vCPU-minutes."]}}